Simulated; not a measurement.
{"material": "Pnma LaScO₃(100) on Pm-3m NiAl(110)", "what": "A dielectric film's permittivity, and the inverse capacitance of its ideal interface, calculated in r²SCAN+rVV10", "check_against_measurements": "The interface capacitance from this method failed its check against measurements, so it is only an ideal, abrupt interface's and shouldn't be taken for a real device's. On six measured capacitors it did worse than guessing, being about 60 m²/F too low for two of amorphous Al₂O₃, for which sapphire stood in, and from 7 too low to 9 too high for the others. The permittivities were far better than guessing, but also missed the bars that were set beforehand: the static one through a few crystals with soft modes, and the electronic one narrowly.", "cell": {"method": "Both lattices are from r²SCAN+rVV10 in VASP, and the electrode is strained to fit the film. This is the pair's smallest fit, whose faces needn't be those that would grow. The learned potential PET-MAD, with D3's dispersion, relaxed 32 placings and chose the endings and how the two lie. r²SCAN+rVV10 in our DFT code then relaxed the stack to 0.01 eV/Å, within any symmetry that it nearly had, and with the electrode's last 3 Å held where that potential left it. The DFT runs have no spin. It wasn't searched for unstable modes, and nothing tests whether the two would react.", "film": {"bulk_lattice_lengths_A": [5.786, 8.083, 5.672], "atoms": 90, "thickness_between_outer_atoms_A": 24.9, "plane_at_the_interface_before_relaxing": "2 O"}, "electrode": {"bulk_lattice_lengths_A": [2.857, 2.857, 2.857], "atoms": 40, "thickness_between_outer_atoms_A": 8.4, "plane_at_the_interface_before_relaxing": "4 Ni and 4 Al", "strain_in_the_plane": "+0.0% and −0.7%"}, "shortest_distance_across": "1.82 Å, from the electrode's Al to the film's O"}, "definitions": "The permittivity is along the film's normal. For a film of thickness t, 1/C per area is t/(ε ε₀) plus this one interface's inverse capacitance, and a capacitor's other interface adds its own. t counts from where the film would begin if all its atoms had the density of its middle, and each Å by which that plane is moved into the film adds 11.29/ε m²/F. A negative value only means that the film acts thinner than t. The added oxide thickness is the same quantity in Å of SiO₂. The electrode's imperfect screening is included. A small part of that, the Fermi level's rise within its bands, was worked out from its levels outside the program. Here t counts from 1.32 Å above the electrode's highest atom. Our DFT code's own output counts t from the input's dielectric_boundary, midway between the two sides, and lacks that small part, so it prints another value.", "with_relaxed_ions": {"method": "r²SCAN+rVV10, on 5×3 k-points with 0.15 eV of Gaussian smearing. A charged sheet over the film draws in 3×10¹² electrons per cm², and the values come from a straight line through the potential's change in the film. The ions relax in its field, at 0 K, with the film free along its normal and in shear but clamped in its plane. Constant forces cancel those that the first relaxation left.", "program": "Our DFT code (PAW, 500 eV)", "known_error": "The permittivity was a median of 4% from measurements at room temperature, on 39 crystals, but four of the five measured above 30 came out 18 to 110% too high. The inverse capacitance failed its check, and in trials on about 40 stacks a thicker film, a tighter relaxation or an electrode's finer k-mesh moved it by up to 0.8 m²/F, but for one that then fell into another structure.", "warnings": ["Some of these results are doubtful; see the notes after them."], "errors_from_the_lines_bend_and_any_leak_alone": {"permittivity": 0.7, "inverse_capacitance_m2_per_F": 0.1}, "static_permittivity": 27.8, "inverse_interface_capacitance_m2_per_F": 0.8, "added_oxide_thickness_A": 0.3, "notes_on_the_results": {"warnings": ["The gate stack's results may be inaccurate because the permittivity varies by 2.4% near the middle of the film. Use a thicker film of one material."]}}, "with_frozen_ions": {"method": "r²SCAN+rVV10, on 5×3 k-points with 0.15 eV of Gaussian smearing. A charged sheet over the film draws in 3×10¹² electrons per cm², and the values come from a straight line through the potential's change in the film. The ions are frozen.", "program": "Our DFT code (PAW, 500 eV)", "known_error": "The permittivity was 5% too high on average, against 36 measured crystals. This inverse capacitance wasn't compared with measurements. A k-mesh twice as fine moved it by up to 0.3 m²/F on ten electrodes. VASP repeated it within 0.5 on five of the six stacks that had a value in both codes.", "errors_from_the_lines_bend_and_any_leak_alone": {"permittivity": 0.0008, "inverse_capacitance_m2_per_F": 0.005}, "electronic_permittivity": 4.65, "inverse_interface_capacitance_m2_per_F": 1.2, "added_oxide_thickness_A": 0.4}, "bulk_crystal": {"method": "The dielectric response of the film's bulk crystal in r²SCAN+rVV10, along the film's normal, at 0 K and in a fixed cell", "program": "our DFT code", "known_error": "Against measurements, the electronic value was 5% too high on average (41 crystals). The static one was a median of 5% off (43), but up to 60% too high where a mode is soft, and over three times too high in rutile.", "pressure_at_this_lattice_GPa": -0.8, "static_permittivity": 28.2, "electronic_permittivity": 4.65}, "structure": {"about": "As relaxed above. The first 90 atoms are the film's.", "cell_in_the_plane_A": [[5.672, 0.0], [0.0, 8.083]], "symbols": "O O La O Sc Sc O La O O O O La O Sc Sc O La O O O O La O Sc Sc O La O O O O La O Sc Sc O La O O O O La O Sc Sc O La O O O O La O Sc Sc O La O O O O La O Sc Sc O La O O O O La O Sc Sc O La O O O O La O Sc Sc O La O O Ni Al Ni Al Ni Al Ni Al Ni Al Ni Al Ni Al Ni Al Ni Al Ni Al Ni Al Ni Al Ni Al Ni Al Ni Al Ni Al Ni Al Ni Al Ni Al Ni Al", "positions_A": "3.70 3.92 41.16; 3.70 0.12 41.16; 2.92 6.06 40.43; 0.47 2.02 40.52; 5.48 0.10 40.23; 5.48 3.95 40.23; 5.27 6.06 40.16; 2.78 2.02 40.12; 1.60 4.42 39.13; 1.60 7.70 39.13; 4.53 3.64 38.51; 4.53 0.40 38.51; 0.07 6.06 37.69; 2.26 2.02 37.58; 2.78 0.01 37.42; 2.78 4.03 37.42; 3.34 6.06 37.34; 5.59 2.02 37.11; 1.14 4.46 36.22; 1.14 7.66 36.22; 3.95 3.64 35.69; 3.95 0.40 35.69; 2.74 6.06 34.79; 0.51 2.02 34.69; -0.04 -0.01 34.51; -0.04 4.05 34.51; 5.08 6.06 34.33; 2.87 2.02 34.27; 1.64 4.47 33.34; 1.64 7.65 33.34; 4.48 3.62 32.81; 4.48 0.42 32.81; 0.03 6.06 31.87; 2.25 2.02 31.82; 2.80 0.00 31.63; 2.80 4.04 31.63; 3.36 6.06 31.44; 5.58 2.02 31.38; 1.13 4.46 30.45; 1.13 7.67 30.45; 3.96 3.62 29.92; 3.96 0.42 29.92; 2.74 6.06 28.99; 0.52 2.02 28.92; -0.03 0.00 28.75; -0.03 4.04 28.75; 5.09 6.06 28.57; 2.86 2.02 28.50; 1.64 4.46 27.57; 1.64 7.67 27.57; 4.48 3.62 27.04; 4.48 0.42 27.04; 0.02 6.06 26.11; 2.25 2.02 26.03; 2.80 0.00 25.86; 2.80 4.04 25.86; 3.35 6.06 25.68; 5.57 2.02 25.61; 1.12 4.46 24.69; 1.12 7.67 24.69; 3.96 3.62 24.15; 3.96 0.42 24.15; 2.74 6.06 23.22; 0.50 2.02 23.13; -0.04 -0.01 22.97; -0.04 4.05 22.97; 5.09 6.06 22.79; 2.85 2.02 22.74; 1.65 4.44 21.82; 1.65 7.69 21.82; 4.48 3.65 21.26; 4.48 0.39 21.26; -0.02 6.06 20.30; 2.29 2.02 20.27; 2.80 8.08 20.10; 2.80 4.04 20.10; 3.28 6.06 19.91; 5.60 2.02 19.90; 1.06 4.36 19.00; 1.06 7.77 19.00; 3.88 3.68 18.31; 3.88 0.36 18.31; 2.82 6.06 17.43; 0.37 2.02 17.50; -0.01 8.03 17.31; -0.01 4.09 17.31; 5.15 6.06 17.44; 2.68 2.02 17.02; 1.75 4.23 16.25; 1.75 7.89 16.25; 3.08 2.02 6.14; 4.50 0.00 6.00; 3.08 8.08 8.12; 4.50 2.02 8.07; 3.08 2.02 10.12; 4.50 0.00 10.13; 3.07 0.01 12.15; 4.52 2.02 12.11; 3.09 2.02 14.03; 4.49 0.02 14.17; 3.08 6.06 6.14; 4.50 4.04 6.00; 3.08 4.04 8.12; 4.50 6.06 8.07; 3.07 6.06 10.10; 4.50 4.04 10.13; 3.07 4.03 12.15; 4.51 6.06 12.06; 3.17 6.06 13.97; 4.49 4.02 14.17; 0.25 2.02 6.14; 1.66 0.00 6.00; 0.24 8.08 8.12; 1.66 2.02 8.07; 0.25 2.02 10.10; 1.66 8.09 10.13; 0.27 8.08 12.16; 1.65 2.02 12.15; 0.23 2.02 14.08; 1.69 8.04 14.44; 0.25 6.06 6.14; 1.66 4.04 6.00; 0.24 4.04 8.12; 1.66 6.06 8.07; 0.26 6.06 10.09; 1.66 4.04 10.13; 0.27 4.04 12.16; 1.66 6.06 12.16; 0.16 6.06 14.01; 1.69 4.08 14.44"}, "run_times": ["structure search with the learned potential PET-MAD and D3 (130 atoms): 223 s on 16 vCPUs (AMD EPYC).", "r²SCAN+rVV10 relaxation of the stack in our DFT code (130 atoms): 596 s on 16 vCPUs (AMD EPYC).", "r²SCAN+rVV10 gating of the stack with frozen ions in our DFT code (130 atoms): 684 s on 16 vCPUs (AMD EPYC).", "r²SCAN+rVV10 gating of the stack with relaxed ions in our DFT code (130 atoms): 1,672 s on 32 vCPUs (AMD EPYC).", "r²SCAN+rVV10 dielectric response of the bulk crystal in our DFT code (20 atoms): 153 s on 16 vCPUs (AMD EPYC)."]}